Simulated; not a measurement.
{"material": "amorphous SiO₂/largely crystalline HfO₂ with an oxide layer of 75% Be and 25% Ti", "family": "dipole layers between amorphous silica and largely crystalline hafnia", "design": {"dopant": "Ti", "codopant": "Be", "share": 75}, "added_cations_1e14_per_cm2": {"Be": 5.44, "Ti": 1.81}, "method": "Learned potentials made this structure. NEP89 quenched the two films, and PET-MAD relaxed them, and then, with every mass set to 25 u, melted the middle of the stack at 5000 K, held it at 3200 K for 4.5 ps, cooled it to 1400 K in 9 ps and then to 100 K, and relaxed it. r²SCAN at 500 eV (PAW, Γ point, dipole correction) then relaxed it for up to 12 steps, towards 0.12 eV/Å. Atoms tagged 0 stayed where the potentials put them, and those tagged 2 moved as one body. The undoped stacks' and crystalline oxides' values were calculated beforehand in the DFT code, with the same PAW files. A threshold shift is the vacuum step of a blank, which is the same stack with a layer of HfO₂, less this stack's.", "check_against_measurements": "This method missed its check: for six elements, differences between mean shifts were 0.32 V off, where 0.25 was allowed and predicting no change gives 0.44. That supports a large change's direction, and not its size. The other quantities are unchecked. No measured shift was compared for Be. Measured with Ti alone, in other stacks: about +0.25 V for 1 nm of its oxide (Maeng et al., Applied Physics Letters 96, 082905, 2010).", "limits": "There is no silicon channel, gate metal or fixed charge, and the layer was put at the interface by hand. The potentials have no explicit long-range electrostatics. PET-MAD's energies favour large dipoles more than r²SCAN's do, so it probably exaggerates differences between layers. The slab's free faces can set its gap. The melt's height is fixed by an assumed volume for each oxide, which the added thickness mostly repeats.", "note": "This is one small glass. Its step scatters from glass to glass by 0.6 to 1.2 V, depending on the layer, so only the mean of many is a prediction. A state's shares are as the DFT code divides it among the atoms, and another division would give other shares.", "zero_of_the_shifts": "The blank only adds HfO₂ to HfO₂, which should shift nothing, yet its vacuum step lies 0.26 ± 0.05 V from that of the stack with no layer, for an unknown cause. So the zero of these shifts is unsure by about that much, and those from the blank were mostly more negative than the measured ones.", "threshold_shift_of_all_cells_V": {"mean": 0.125, "standard_error": 0.074, "cells": 128, "mean_from_the_stack_with_no_layer": 0.389}, "r2SCAN": {"vacuum_step_hafnia_less_silica_eV": -2.032, "slab_gap_eV": 2.742, "highest_filled_state_shares": {"O": 0.93, "Si": 0.0, "Hf": 0.06, "Be": 0.01, "Ti": 0.0}, "lowest_empty_state_shares": {"O": 0.19, "Si": 0.01, "Hf": 0.01, "Be": 0.01, "Ti": 0.78}, "threshold_shift_V": 0.615, "largest_force_left_eV_per_angstrom": 0.069, "dopants": {"Be": {"effective_coordination_number": 2.96, "oxygen_bond_angstrom": 1.552, "share_of_its_oxygens_on_Si": 0.71, "share_of_its_oxygens_on_Hf": 0.29}, "Ti": {"effective_coordination_number": 4.13, "oxygen_bond_angstrom": 1.867, "share_of_its_oxygens_on_Si": 0.89, "share_of_its_oxygens_on_Hf": 0.22}}, "Si_O_Si_bridges": 36, "oxygens_on_one_Si": 24, "O_O_bonds": 0}, "structure_from_the_learned_potentials": {"cell_angstrom": [10.5, 10.5, 28.0], "elements": "O O O O O O Si O O O O O Si Si O O Si O O Si O O Si Si O O O Si O Si Si O O O O O Si O O O Si O O Si Si Si O Si Si Si Si Si O O Si Si O O O O O Si O O Si O O O O O O O Hf O Hf Hf O Hf Hf Hf O Hf O O O O O O O Hf Hf O Hf Hf O O O O Hf O O O Hf O O O O Hf O O O O O Hf O O O Hf Hf Hf O Hf O O O Hf Hf O O O O O O O O O O Hf Hf O O O Hf O O O Be Be Ti O O Be Be O O Be O O O O Be Ti", "tags": "110111010000111101000011111101010110011010100010111110011111100110000001211121212222122121212111212211212112111221112111122221221122122221211122111111111111111111", "positions_angstrom": [[8.633, 4.436, 10.965], [2.719, 1.845, 13.996], [5.738, 10.232, 6.286], [2.204, 9.767, 12.651], [4.549, 5.467, 11.033], [5.916, 7.617, 10.994], [6.43, 6.566, 7.515], [1.527, 7.316, 12.038], [1.25, 0.537, 7.4], [0.655, 1.933, 5.279], [3.642, 8.702, 6.725], [6.142, 5.999, 9.036], [8.806, 1.86, 13.247], [5.064, 6.657, 10.022], [10.06, 1.258, 9.06], [6.266, 9.572, 12.669], [0.728, 7.141, 7.916], [1.902, 2.513, 9.518], [9.621, 7.134, 5.369], [8.644, 1.46, 8.254], [10.139, 5.967, 7.673], [3.02, 0.403, 5.607], [5.293, 4.28, 11.868], [0.904, 8.395, 15.436], [6.293, 7.214, 13.665], [7.769, 9.1, 14.874], [9.452, 7.015, 11.233], [2.484, 8.21, 12.986], [0.461, 9.756, 5.174], [5.634, 8.057, 12.509], [0.999, 1.764, 8.436], [6.169, 4.622, 13.204], [2.16, 6.698, 7.263], [0.955, 7.34, 9.495], [8.265, 1.972, 11.742], [4.944, 6.432, 6.8], [1.363, 0.512, 5.783], [7.822, 2.503, 9.181], [10.147, 8.193, 14.34], [7.773, 0.113, 8.028], [3.834, 0.343, 9.778], [8.379, 9.39, 5.857], [7.267, 4.637, 17.235], [7.14, 9.61, 6.914], [4.124, 10.233, 6.664], [3.674, 7.267, 7.435], [8.956, 0.277, 13.575], [10.28, 2.947, 6.264], [0.341, 7.708, 10.942], [7.838, 7.803, 15.919], [1.404, 10.286, 11.327], [7.788, 3.135, 10.667], [3.767, 1.655, 10.765], [0.056, 8.493, 7.32], [9.87, 8.713, 5.867], [4.232, 2.236, 13.594], [1.039, 1.316, 11.685], [0.133, 9.328, 11.086], [4.0, 3.437, 12.477], [9.839, 5.479, 13.22], [6.192, 3.378, 10.909], [9.252, 5.818, 6.317], [8.962, 2.128, 6.802], [2.2, 7.95, 14.572], [0.372, 4.218, 13.405], [9.746, 4.379, 5.673], [3.961, 7.389, 9.03], [6.796, 8.162, 7.578], [7.65, 5.815, 6.722], [4.055, 0.388, 8.158], [0.745, 3.134, 7.58], [2.343, 10.166, 9.995], [5.2, 6.657, 21.296], [8.732, 1.81, 18.997], [5.169, 0.656, 17.367], [7.232, 8.396, 18.746], [5.2, 2.773, 22.769], [7.098, 3.099, 18.742], [3.45, 4.069, 22.399], [2.253, 2.947, 15.632], [1.7, 2.774, 22.772], [6.951, 9.32, 22.397], [10.45, 0.29, 21.011], [6.95, 2.82, 20.815], [5.139, 1.795, 19.14], [5.203, 8.025, 22.767], [5.2, 10.466, 22.821], [3.05, 4.323, 16.885], [3.448, 2.819, 20.814], [1.6, 5.654, 17.522], [3.45, 9.32, 22.397], [1.249, 4.437, 14.764], [6.948, 4.069, 22.399], [10.389, 3.093, 18.727], [6.031, 9.86, 18.462], [1.715, 4.228, 19.028], [3.45, 0.292, 21.007], [6.547, 2.197, 16.934], [8.698, 6.656, 21.297], [10.454, 8.07, 20.811], [5.294, 1.16, 13.018], [8.743, 6.741, 19.053], [10.45, 9.317, 22.398], [1.656, 1.649, 19.178], [3.451, 5.542, 21.01], [0.714, 7.399, 16.713], [3.369, 1.784, 17.122], [1.7, 6.656, 21.295], [1.282, 4.021, 12.099], [1.43, 9.397, 18.778], [8.705, 4.216, 19.266], [8.701, 8.025, 22.768], [8.7, 10.466, 22.826], [6.573, 3.597, 15.481], [3.443, 6.833, 17.275], [3.551, 9.81, 17.501], [10.451, 2.817, 20.817], [1.782, 0.413, 17.522], [10.224, 8.266, 18.667], [3.436, 3.152, 18.742], [10.235, 4.875, 17.506], [5.201, 1.406, 21.296], [3.451, 8.069, 20.812], [1.7, 5.215, 22.822], [5.2, 5.216, 22.824], [5.266, 5.91, 17.408], [1.7, 1.406, 21.299], [8.702, 2.775, 22.772], [8.823, 9.422, 19.334], [5.101, 4.339, 18.679], [8.696, 5.215, 22.825], [6.949, 5.542, 21.009], [1.641, 6.911, 19.144], [6.954, 8.07, 20.811], [1.7, 8.024, 22.766], [6.953, 0.294, 21.009], [1.701, 10.465, 22.824], [3.294, 8.216, 18.716], [10.449, 4.07, 22.401], [4.036, 7.964, 12.725], [5.229, 7.189, 19.115], [0.801, 2.21, 16.807], [8.702, 1.407, 21.3], [10.448, 5.542, 21.011], [9.968, 2.867, 13.683], [5.044, 10.087, 10.491], [5.418, 0.128, 11.818], [8.839, 5.334, 18.217], [2.225, 2.615, 11.264], [7.514, 2.116, 14.292], [0.902, 9.91, 15.984], [9.486, 6.664, 14.171], [9.212, 5.607, 11.667], [5.672, 0.044, 15.474], [6.531, 7.493, 16.862], [9.143, 9.396, 14.177], [8.77, 8.428, 17.097], [8.392, 6.49, 15.189], [5.505, 5.355, 15.485], [4.76, 2.856, 14.999], [5.924, 5.859, 14.099], [6.764, 0.168, 14.174]]}, "structure_after_r2SCAN": {"cell_angstrom": [10.5, 10.5, 28.0], "elements": "O O O O O O Si O O O O O Si Si O O Si O O Si O O Si Si O O O Si O Si Si O O O O O Si O O O Si O O Si Si Si O Si Si Si Si Si O O Si Si O O O O O Si O O Si O O O O O O O Hf O Hf Hf O Hf Hf Hf O Hf O O O O O O O Hf Hf O Hf Hf O O O O Hf O O O Hf O O O O Hf O O O O O Hf O O O Hf Hf Hf O Hf O O O Hf Hf O O O O O O O O O O Hf Hf O O O Hf O O O Be Be Ti O O Be Be O O Be O O O O Be Ti", "tags": "110111010000111101000011111101010110011010100010111110011111100110000001211121212222122121212111212211212112111221112111122221221122122221211122111111111111111111", "positions_angstrom": [[8.636, 4.306, 11.039], [2.717, 1.7, 13.927], [5.738, 10.232, 6.286], [2.126, 9.651, 12.695], [4.517, 5.384, 10.99], [5.888, 7.52, 11.041], [6.43, 6.566, 7.515], [1.514, 7.195, 12.031], [1.25, 0.537, 7.4], [0.655, 1.933, 5.279], [3.642, 8.702, 6.725], [6.142, 5.999, 9.036], [8.777, 1.709, 13.255], [5.039, 6.611, 10.018], [10.061, 1.269, 9.06], [6.251, 9.448, 12.689], [0.728, 7.141, 7.916], [1.967, 2.456, 9.492], [9.621, 7.134, 5.369], [8.644, 1.46, 8.254], [10.139, 5.967, 7.673], [3.02, 0.403, 5.607], [5.265, 4.21, 11.84], [0.858, 8.185, 15.437], [6.201, 7.109, 13.742], [7.736, 8.959, 14.917], [9.46, 6.877, 11.267], [2.441, 8.095, 12.997], [0.461, 9.756, 5.174], [5.591, 7.943, 12.554], [0.999, 1.764, 8.436], [6.142, 4.534, 13.178], [2.16, 6.698, 7.263], [0.946, 7.277, 9.497], [8.192, 1.845, 11.768], [4.944, 6.432, 6.8], [1.363, 0.512, 5.783], [7.812, 2.474, 9.192], [10.092, 8.025, 14.35], [7.773, 0.113, 8.028], [3.86, 0.242, 9.78], [8.379, 9.39, 5.857], [7.251, 4.441, 17.277], [7.14, 9.61, 6.914], [4.124, 10.233, 6.664], [3.674, 7.267, 7.435], [8.931, 0.126, 13.583], [10.28, 2.947, 6.264], [0.326, 7.603, 10.946], [7.767, 7.618, 15.919], [1.408, 10.158, 11.318], [7.762, 3.039, 10.698], [3.74, 1.513, 10.827], [0.056, 8.493, 7.32], [9.87, 8.713, 5.867], [4.23, 2.117, 13.538], [1.035, 1.2, 11.62], [0.121, 9.221, 11.074], [3.99, 3.347, 12.46], [9.851, 5.327, 13.268], [6.165, 3.299, 10.892], [9.252, 5.818, 6.317], [8.962, 2.128, 6.802], [2.162, 7.773, 14.573], [0.364, 4.053, 13.458], [9.746, 4.379, 5.673], [3.961, 7.389, 9.03], [6.796, 8.162, 7.578], [7.65, 5.815, 6.722], [4.055, 0.388, 8.158], [0.745, 3.134, 7.58], [2.41, 9.994, 10.036], [5.138, 6.393, 21.299], [8.676, 1.571, 18.961], [5.135, 0.432, 17.362], [7.184, 8.161, 18.752], [5.137, 2.509, 22.772], [7.05, 2.876, 18.76], [3.387, 3.805, 22.402], [2.267, 2.717, 15.62], [1.638, 2.51, 22.775], [6.889, 9.056, 22.4], [10.388, 0.026, 21.014], [6.887, 2.556, 20.818], [5.068, 1.547, 19.148], [5.14, 7.762, 22.77], [5.137, 10.202, 22.824], [3.04, 4.091, 16.903], [3.386, 2.555, 20.817], [1.535, 5.39, 17.489], [3.388, 9.056, 22.4], [1.226, 4.241, 14.839], [6.885, 3.806, 22.402], [10.334, 2.858, 18.723], [6.08, 9.681, 18.424], [1.663, 3.983, 19.017], [3.388, 0.028, 21.01], [6.466, 2.018, 16.942], [8.636, 6.392, 21.3], [10.391, 7.806, 20.814], [5.33, 1.066, 12.987], [8.678, 6.483, 19.056], [10.388, 9.053, 22.401], [1.606, 1.399, 19.188], [3.389, 5.278, 21.013], [0.664, 7.156, 16.687], [3.332, 1.548, 17.108], [1.637, 6.392, 21.298], [1.28, 3.886, 12.16], [1.367, 9.143, 18.768], [8.658, 3.974, 19.305], [8.638, 7.761, 22.771], [8.637, 10.202, 22.829], [6.549, 3.412, 15.504], [3.37, 6.607, 17.278], [3.525, 9.59, 17.58], [10.388, 2.553, 20.82], [1.748, 0.181, 17.538], [10.164, 8.001, 18.667], [3.394, 2.916, 18.744], [10.162, 4.631, 17.517], [5.139, 1.142, 21.3], [3.389, 7.805, 20.815], [1.637, 4.951, 22.825], [5.137, 4.952, 22.827], [5.184, 5.693, 17.422], [1.638, 1.142, 21.302], [8.639, 2.511, 22.775], [8.78, 9.162, 19.365], [5.055, 4.111, 18.701], [8.634, 4.951, 22.828], [6.886, 5.278, 21.012], [1.559, 6.649, 19.134], [6.891, 7.806, 20.814], [1.637, 7.76, 22.769], [6.89, 0.03, 21.012], [1.638, 10.201, 22.828], [3.204, 7.964, 18.726], [10.387, 3.806, 22.404], [3.995, 7.892, 12.729], [5.165, 6.967, 19.114], [0.793, 1.99, 16.807], [8.64, 1.143, 21.303], [10.385, 5.278, 21.014], [9.951, 2.701, 13.694], [5.13, 10.037, 10.442], [5.503, 0.041, 11.784], [8.743, 5.074, 18.212], [2.218, 2.514, 11.258], [7.502, 1.966, 14.332], [0.869, 9.692, 16.002], [9.447, 6.507, 14.194], [9.243, 5.473, 11.714], [5.582, -0.129, 15.447], [6.464, 7.289, 16.866], [9.104, 9.249, 14.201], [8.72, 8.195, 17.109], [8.317, 6.312, 15.168], [5.488, 5.169, 15.503], [4.725, 2.705, 14.974], [5.911, 5.716, 14.126], [6.727, 0.021, 14.194]]}, "run_times": ["melt and quench of 2 cells with the learned potential PET-MAD, 64 runs (162 atoms): 3,351 to 7,059 s each on 4 vCPUs (AMD EPYC).", "r²SCAN relaxation, 128 runs (162 atoms): 124 to 1,234 s each on 16 vCPUs (AMD EPYC, Intel Xeon).", "HSE06 single point, 4 runs (162 atoms): 381 to 1,154 s each on 16 vCPUs (AMD EPYC, Intel Xeon)."]}